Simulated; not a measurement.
{"formula": "InGaSb2", "space_group": "R3m", "property": "electric field gradients and quadrupole couplings", "method": {"name": "r²SCAN+rVV10", "program": "dft", "known_error": "In our tests on 74 crystals, 83 quadrupole couplings of various elements lay typically 10% from the measured ones, and within 25% four times in five, though small ones can be far off."}, "notes": ["The gradients are for atoms at rest. Vzz is the tensor's principal value of largest size. A coupling is the size of eQVzz/h, for the isotope's tabulated quadrupole moment Q (Stone, IAEA, INDC(NDS)-0833, 2021). A site's number counts its element's sites in the structure's order.", "Spin–orbit coupling is left out, which can move the gradients at and beside In and Sb. In our tests it moved some heavy elements' by next to nothing, and Bi's in Bi₂Se₃ by over half."], "caution": "Some of these results are doubtful; see the notes after them.", "values": {"sites": {"In": {"Vzz_1e21_V_per_m2": 0.61, "asymmetry": 0.0, "isotope": "115In", "quadrupole_coupling_size_MHz": 11.4, "highest_NQR_line_MHz": 1.9}, "Ga": {"Vzz_1e21_V_per_m2": -0.95, "asymmetry": 0.0, "isotope": "69Ga", "quadrupole_coupling_size_MHz": 3.91, "highest_NQR_line_MHz": 1.96}, "Sb1": {"Vzz_1e21_V_per_m2": -3.56, "asymmetry": 0.0, "Vzz_axis": "along c (towards a neighbouring In)", "isotope": "121Sb", "quadrupole_coupling_size_MHz": 46.7, "highest_NQR_line_MHz": 14.0}, "Sb2": {"Vzz_1e21_V_per_m2": 4.55, "asymmetry": 0.0, "Vzz_axis": "along c (towards a neighbouring Ga)", "isotope": "121Sb", "quadrupole_coupling_size_MHz": 59.7, "highest_NQR_line_MHz": 17.9}}}, "structure": {"cell": {"a": 4.463, "c": 21.955}, "sites": [["In", "3a", 0, 0, 0], ["Ga", "3a", 0, 0, 0.4992], ["Sb", "3a", 0, 0, 0.1284], ["Sb", "3a", 0, 0, 0.6195]], "relaxed_in": "r²SCAN+rVV10", "starting_structure": "a calculated one from the Alexandria database"}, "ground_state": {"method": "r²SCAN+rVV10", "program": "dft", "energy_above_hull_meV_per_atom": 24, "magnetic_order": "none"}, "notes_on_the_results": {"notes": ["By Löwdin's projections, Sb1's p orbital along the axis of Vzz holds 1.15 electrons, and the two across it 1.11 each on average; Sb2's p orbital along the axis of Vzz holds 1.13 electrons, and the two across it 1.18 each on average. These counts move charge from anions to cations, so they compare only between sites with like neighbours, and to about 0.03 electron. In our tests an imbalance of under 0.2 electron followed the gradient poorly.", "At In and Ga, a coarser mesh of k-points may change the gradient by up to a quarter, or by 0.04 × 10²¹ V/m² where it is small.", "The remaining notes are on the crystal's structure and ground state.", "Another structure of this formula, one from Alexandria in space group I-42d, lies 18 meV per atom below the crystal.", "The ground state's bands, in r²SCAN+rVV10, touch or overlap only slightly, and that functional can close a real gap."]}, "run_times": {"this_property": ["r²SCAN+rVV10 single point with electric field gradients, 2 runs (4 atoms): 10 s (2,916 k-points) and 23 s (8,788 k-points) on 16 vCPUs (AMD EPYC).", "r²SCAN+rVV10 single point (4 atoms, 1,728 k-points): 30 s on 4 vCPUs (AMD EPYC).", "Together these used 11 vCPU-minutes."]}}